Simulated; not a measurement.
{"material": "amorphous SiO₂/largely crystalline HfO₂ with an oxide layer of 50% Ba and 50% Th", "family": "dipole layers between amorphous silica and largely crystalline hafnia", "design": {"dopant": "Ba", "codopant": "Th", "share": 50}, "added_cations_1e14_per_cm2": {"Ba": 3.63, "Th": 3.63}, "method": "Learned potentials made this structure. NEP89 quenched the two films, and PET-MAD relaxed them, and then, with every mass set to 25 u, melted the middle of the stack at 5000 K, held it at 3200 K for 4.5 ps, cooled it to 1400 K in 9 ps and then to 100 K, and relaxed it. r²SCAN at 500 eV (PAW, Γ point, dipole correction) then relaxed it for up to 12 steps, towards 0.12 eV/Å. Atoms tagged 0 stayed where the potentials put them, and those tagged 2 moved as one body. The undoped stacks' and crystalline oxides' values were calculated beforehand in the DFT code, with the same PAW files. A threshold shift is the vacuum step of a blank, which is the same stack with a layer of HfO₂, less this stack's.", "check_against_measurements": "This method missed its check: for six elements, differences between mean shifts were 0.32 V off, where 0.25 was allowed and predicting no change gives 0.44. That supports a large change's direction, and not its size. The other quantities are unchecked. No measured shift was compared for Ba. No measured shift was compared for Th.", "limits": "There is no silicon channel, gate metal or fixed charge, and the layer was put at the interface by hand. The potentials have no explicit long-range electrostatics. PET-MAD's energies favour large dipoles more than r²SCAN's do, so it probably exaggerates differences between layers. The slab's free faces can set its gap. The melt's height is fixed by an assumed volume for each oxide, which the added thickness mostly repeats.", "note": "This is one small glass. Its step scatters from glass to glass by 0.6 to 1.2 V, depending on the layer, so only the mean of many is a prediction. A state's shares are as the DFT code divides it among the atoms, and another division would give other shares.", "zero_of_the_shifts": "The blank only adds HfO₂ to HfO₂, which should shift nothing, yet its vacuum step lies 0.26 ± 0.05 V from that of the stack with no layer, for an unknown cause. So the zero of these shifts is unsure by about that much, and those from the blank were mostly more negative than the measured ones.", "threshold_shift_of_all_cells_V": {"mean": -1.018, "standard_error": 0.074, "cells": 128, "mean_from_the_stack_with_no_layer": -0.753}, "r2SCAN": {"vacuum_step_hafnia_less_silica_eV": 1.56, "slab_gap_eV": 2.542, "highest_filled_state_shares": {"Si": 0.0, "O": 0.95, "Hf": 0.04, "Th": 0.0, "Ba": 0.0}, "lowest_empty_state_shares": {"Si": 0.27, "O": 0.64, "Hf": 0.0, "Th": 0.02, "Ba": 0.06}, "threshold_shift_V": -3.088, "largest_force_left_eV_per_angstrom": 0.105, "dopants": {"Ba": {"effective_coordination_number": 4.75, "oxygen_bond_angstrom": 2.644, "share_of_its_oxygens_on_Si": 0.42, "share_of_its_oxygens_on_Hf": 0.58}, "Th": {"effective_coordination_number": 5.39, "oxygen_bond_angstrom": 2.293, "share_of_its_oxygens_on_Si": 0.53, "share_of_its_oxygens_on_Hf": 0.47}}, "Si_O_Si_bridges": 42, "oxygens_on_one_Si": 12, "O_O_bonds": 0}, "structure_from_the_learned_potentials": {"cell_angstrom": [10.5, 10.5, 30.0], "elements": "Si O O O O O O O O O Si O Si O O Si Si Si O O O O Si O O O O O Si O O Si O O O Si Si O O O O O O O O Si O Si O O Si Si Si O Si Si Si Si O O Si O O Si O O O Si O O Si O O O Hf Hf Hf O O Hf Hf O O O O Hf O O O Hf O O Hf O O O Hf O O Hf Hf Hf O Hf O O O O Hf O Hf O O O Hf Hf O O O O Hf O Hf O Hf O O O O Hf O O O O O O O Hf O O O O Hf Hf O O Th O O O Ba O Ba O Th O O O Th O O Th Ba Ba", "tags": "10111111100010110000100100100100111111000100100010111111100011001100011121121111111122221112121212122121122122222111212221212212122211211121122211111111111111111111", "positions_angstrom": [[8.482, 0.711, 13.368], [1.604, 3.578, 8.748], [8.956, 1.79, 9.7], [2.268, 9.687, 15.775], [9.354, 4.19, 10.906], [8.024, 9.773, 9.998], [0.823, 2.27, 10.916], [8.994, 1.891, 12.277], [7.589, 7.634, 14.653], [5.848, 6.997, 9.111], [1.526, 3.075, 7.215], [8.261, 9.441, 5.484], [9.724, 2.537, 10.973], [1.726, 1.472, 7.15], [10.456, 6.84, 11.223], [3.011, 6.119, 11.925], [8.939, 3.014, 6.13], [4.393, 4.19, 7.157], [9.164, 0.213, 7.607], [5.529, 4.785, 6.099], [5.829, 8.813, 11.119], [5.599, 0.946, 6.313], [9.341, 0.075, 5.989], [2.828, 1.382, 12.354], [7.541, 5.536, 7.668], [2.897, 3.779, 6.552], [10.432, 6.174, 17.38], [0.413, 10.182, 5.728], [8.28, 0.438, 8.928], [3.139, 5.115, 13.18], [4.138, 5.215, 8.39], [7.196, 8.347, 6.116], [2.415, 5.422, 10.561], [8.272, 6.122, 12.461], [0.774, 9.477, 12.251], [0.575, 7.898, 12.366], [2.954, 9.692, 9.001], [0.715, 2.52, 14.329], [1.435, 9.415, 7.968], [3.192, 10.084, 6.079], [8.231, 4.339, 5.427], [10.177, 7.59, 13.694], [5.116, 2.912, 7.853], [6.744, 0.899, 8.642], [8.313, 6.449, 9.86], [7.1, 5.345, 6.109], [7.702, 2.66, 7.154], [7.386, 6.855, 8.612], [2.559, 0.489, 9.868], [7.171, 6.848, 5.428], [2.892, 4.355, 9.472], [4.943, 7.728, 10.292], [2.403, 1.767, 10.887], [3.443, 3.028, 10.305], [6.919, 10.056, 11.223], [9.157, 5.868, 11.132], [8.742, 6.776, 13.956], [1.708, 10.411, 6.711], [7.702, 8.119, 7.646], [9.097, 1.572, 5.338], [1.25, 3.024, 15.769], [3.112, 6.821, 15.357], [4.488, 10.1, 8.308], [6.295, 1.896, 7.451], [3.491, 8.347, 9.765], [2.388, 1.942, 16.139], [5.653, 8.899, 6.134], [4.717, 10.113, 6.699], [10.487, 3.394, 6.641], [4.492, 4.593, 15.312], [3.123, 5.279, 14.854], [4.51, 6.621, 11.432], [4.773, 5.974, 24.661], [3.666, 6.067, 20.318], [3.727, 0.455, 16.682], [6.212, 9.478, 23.135], [0.004, 2.491, 19.357], [3.327, 8.142, 18.442], [6.44, 7.886, 18.883], [7.817, 0.725, 20.499], [2.59, 7.729, 20.469], [1.242, 5.982, 21.052], [6.472, 2.46, 20.923], [9.258, 4.185, 18.968], [2.331, 5.976, 24.61], [0.961, 2.477, 23.129], [10.024, 9.476, 24.661], [5.097, 0.727, 22.843], [3.884, 0.678, 18.79], [5.212, 2.44, 19.126], [3.895, 3.882, 18.788], [10.346, 7.727, 22.847], [5.148, 9.445, 19.094], [5.098, 7.726, 22.848], [4.372, 0.618, 14.757], [10.347, 4.227, 22.845], [10.496, 9.705, 19.272], [2.331, 2.477, 24.603], [6.493, 5.903, 21.036], [8.877, 4.225, 24.238], [6.214, 2.476, 23.14], [7.72, 4.22, 20.464], [10.024, 5.976, 24.661], [7.482, 7.677, 20.567], [1.212, 9.566, 20.987], [5.097, 4.225, 22.847], [2.373, 0.724, 22.648], [8.992, 2.486, 20.755], [0.962, 5.977, 23.135], [2.331, 9.48, 24.608], [3.625, 4.224, 24.236], [7.582, 2.479, 24.617], [7.625, 4.222, 22.654], [3.767, 9.42, 20.663], [2.801, 4.225, 20.481], [0.075, 5.826, 19.385], [7.625, 0.732, 22.654], [1.236, 2.416, 21.005], [7.624, 7.726, 22.653], [4.772, 9.476, 24.659], [3.625, 0.725, 24.233], [7.17, 3.607, 15.816], [6.211, 5.975, 23.137], [8.855, 9.292, 20.348], [3.626, 7.725, 24.237], [7.582, 9.48, 24.608], [6.406, 9.495, 21.007], [2.375, 4.228, 22.649], [0.918, 7.74, 19.204], [8.876, 7.726, 24.237], [10.025, 2.475, 24.658], [10.346, 0.726, 22.843], [9.215, 0.851, 18.88], [7.3, 1.252, 14.317], [4.772, 2.474, 24.662], [1.26, 0.811, 19.02], [6.496, 0.6, 18.985], [2.647, 0.724, 20.546], [7.582, 5.977, 24.61], [10.336, 9.211, 17.336], [6.643, 3.959, 18.799], [2.374, 7.726, 22.653], [0.962, 9.476, 23.133], [8.877, 0.726, 24.238], [9.208, 5.492, 14.8], [3.825, 2.385, 20.758], [1.526, 7.819, 16.845], [5.154, 1.988, 16.984], [6.192, 0.97, 11.261], [9.681, 0.206, 14.305], [8.061, 10.346, 16.644], [2.136, 7.355, 12.432], [4.962, 5.908, 17.909], [8.877, 6.217, 20.318], [8.855, 4.534, 16.679], [7.826, 9.913, 12.56], [1.846, 4.549, 15.568], [1.273, 4.187, 19.157], [1.441, 0.471, 13.955], [0.043, 2.988, 16.887], [5.182, 9.55, 16.968], [5.508, 2.589, 14.928], [6.33, 3.183, 10.571], [5.253, 8.618, 14.381]]}, "structure_after_r2SCAN": {"cell_angstrom": [10.5, 10.5, 30.0], "elements": "Si O O O O O O O O O Si O Si O O Si Si Si O O O O Si O O O O O Si O O Si O O O Si Si O O O O O O O O Si O Si O O Si Si Si O Si Si Si Si O O Si O O Si O O O Si O O Si O O O Hf Hf Hf O O Hf Hf O O O O Hf O O O Hf O O Hf O O O Hf O O Hf Hf Hf O Hf O O O O Hf O Hf O O O Hf Hf O O O O Hf O Hf O Hf O O O O Hf O O O O O O O Hf O O O O Hf Hf O O Th O O O Ba O Ba O Th O O O Th O O Th Ba Ba", "tags": "10111111100010110000100100100100111111000100100010111111100011001100011121121111111122221112121212122121122122222111212221212212122211211121122211111111111111111111", "positions_angstrom": [[8.83, 0.254, 13.271], [1.604, 3.578, 8.748], [8.982, 1.7, 9.752], [2.653, 9.092, 15.553], [9.316, 4.05, 10.95], [8.007, 9.638, 9.803], [0.875, 2.229, 10.925], [9.126, 1.657, 12.338], [7.775, 7.532, 14.666], [5.848, 6.997, 9.111], [1.526, 3.075, 7.215], [8.261, 9.441, 5.484], [9.763, 2.416, 11.048], [1.726, 1.472, 7.15], [10.524, 6.613, 11.195], [3.134, 5.889, 11.943], [8.939, 3.014, 6.13], [4.393, 4.19, 7.157], [9.164, 0.213, 7.607], [5.529, 4.785, 6.099], [5.953, 8.681, 11.158], [5.599, 0.946, 6.313], [9.341, 0.075, 5.989], [3.058, 1.258, 12.214], [7.541, 5.536, 7.668], [2.897, 3.779, 6.552], [10.829, 5.545, 17.113], [0.413, 10.182, 5.728], [8.28, 0.438, 8.928], [3.485, 4.71, 12.975], [4.138, 5.215, 8.39], [7.196, 8.347, 6.116], [2.474, 5.364, 10.543], [8.283, 6.033, 12.438], [1.04, 9.122, 12.143], [0.68, 7.594, 12.375], [2.957, 9.665, 9.005], [1.106, 2.173, 14.107], [1.435, 9.415, 7.968], [3.192, 10.084, 6.079], [8.231, 4.339, 5.427], [10.287, 7.285, 13.702], [5.116, 2.912, 7.853], [6.744, 0.899, 8.642], [8.326, 6.393, 9.847], [7.1, 5.345, 6.109], [7.702, 2.66, 7.154], [7.386, 6.855, 8.612], [2.521, 0.487, 9.785], [7.171, 6.848, 5.428], [2.92, 4.319, 9.442], [4.974, 7.697, 10.32], [2.442, 1.728, 10.854], [3.477, 2.971, 10.225], [7.152, 9.819, 11.212], [9.157, 5.744, 11.116], [8.812, 6.553, 13.966], [1.708, 10.411, 6.711], [7.702, 8.119, 7.646], [9.097, 1.572, 5.338], [1.6, 2.577, 15.588], [3.672, 6.243, 15.219], [4.488, 10.1, 8.308], [6.295, 1.896, 7.451], [3.536, 8.358, 9.805], [2.571, 1.335, 15.97], [5.653, 8.899, 6.134], [4.717, 10.113, 6.699], [10.487, 3.394, 6.641], [5.08, 4.036, 14.871], [3.659, 4.732, 14.652], [4.544, 6.581, 11.436], [5.198, 5.388, 24.394], [4.086, 5.51, 20.067], [4.009, -0.069, 16.537], [6.636, 8.891, 22.867], [0.422, 1.904, 19.119], [3.747, 7.582, 18.196], [6.879, 7.358, 18.582], [8.236, 0.148, 20.23], [3.001, 7.166, 20.218], [1.666, 5.399, 20.782], [6.891, 1.92, 20.627], [9.702, 3.603, 18.793], [2.756, 5.39, 24.342], [1.386, 1.89, 22.862], [10.448, 8.89, 24.393], [5.522, 0.141, 22.576], [4.302, 0.132, 18.582], [5.628, 1.889, 18.871], [4.352, 3.354, 18.552], [10.77, 7.14, 22.579], [5.555, 8.892, 18.861], [5.523, 7.139, 22.58], [4.511, 0.155, 14.515], [10.772, 3.641, 22.578], [10.912, 9.123, 19.008], [2.756, 1.89, 24.335], [6.917, 5.318, 20.744], [9.302, 3.638, 23.971], [6.639, 1.89, 22.872], [8.14, 3.645, 20.214], [10.448, 5.389, 24.393], [7.899, 7.107, 20.301], [1.625, 8.978, 20.711], [5.522, 3.638, 22.579], [2.798, 0.137, 22.38], [9.411, 1.888, 20.516], [1.387, 5.39, 22.867], [2.756, 8.893, 24.34], [4.05, 3.637, 23.968], [8.007, 1.892, 24.349], [8.05, 3.635, 22.386], [4.187, 8.852, 20.422], [3.221, 3.661, 20.234], [0.507, 5.237, 19.12], [8.05, 0.145, 22.387], [1.656, 1.817, 20.74], [8.049, 7.139, 22.386], [5.197, 8.889, 24.391], [4.05, 0.138, 23.965], [7.793, 2.589, 15.56], [6.636, 5.388, 22.869], [9.264, 8.712, 20.068], [4.051, 7.138, 23.969], [8.007, 8.893, 24.34], [6.817, 8.92, 20.727], [2.8, 3.641, 22.381], [1.341, 7.151, 18.922], [9.301, 7.139, 23.97], [10.45, 1.888, 24.391], [10.77, 0.139, 22.575], [9.645, 0.27, 18.636], [7.507, 0.34, 14.182], [5.197, 1.887, 24.394], [1.695, 0.218, 18.734], [6.902, 0.045, 18.714], [3.057, 0.157, 20.304], [8.007, 5.391, 24.342], [10.737, 8.6, 17.08], [7.131, 3.404, 18.453], [2.799, 7.139, 22.385], [1.387, 8.89, 22.866], [9.302, 0.139, 23.97], [9.079, 5.206, 14.778], [4.246, 1.821, 20.5], [1.89, 7.209, 16.599], [5.414, 1.474, 16.728], [6.46, 0.739, 11.443], [10.081, -0.132, 14.174], [8.37, 9.617, 16.452], [2.167, 6.922, 12.654], [5.359, 5.414, 17.719], [9.292, 5.682, 20.0], [9.055, 3.949, 16.579], [8.364, 9.533, 12.244], [2.428, 4.001, 15.437], [1.716, 3.594, 18.897], [1.854, 0.09, 13.871], [0.389, 2.578, 16.67], [5.504, 9.074, 16.717], [5.95, 1.906, 14.686], [6.213, 2.942, 10.796], [5.386, 8.174, 14.261]]}, "run_times": ["melt and quench of 2 cells with the learned potential PET-MAD, 64 runs (164 atoms): 2,105 to 6,146 s each on 4 vCPUs (AMD EPYC, Intel Xeon).", "r²SCAN relaxation, 128 runs (164 atoms): 163 to 2,644 s each on 16 vCPUs (AMD EPYC, Intel Xeon).", "HSE06 single point, 4 runs (164 atoms): 470 to 730 s each on 16 vCPUs (AMD EPYC, Intel Xeon)."]}